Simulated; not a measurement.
{"material": "amorphous Zr₀.₇Tm₀.₃O₁.₈₅ on 4H-SiC", "family": "amorphous insulators on GaN and silicon carbide", "design": {"channel": "4H-SiC", "host": "Zr", "guest": "Tm", "share": 0.3, "nitrogen": 0}, "what": "one periodic stack of amorphous Zr₀.₇Tm₀.₃O₁.₈₅ and 4H-SiC(0001), with two interfaces", "formula": "Tm10Zr23C120H24O73Si120", "method": "Quenched from the melt with the learned potential PET-MAD, and partly relaxed in r²SCAN (our DFT code) with the channel's inner planes held. The barriers use this stack's line-up, HSE06 edges for the channel, and dielectric-dependent PBE0 edges for the vibrating glass. The channel is two mirrored halves, whose backs are capped with hydrogen and face each other across a gap.", "check_against_measurements": {"summary": "Barriers for holes were compared with 18 photoemission values from three groups, mostly of simple oxides on GaN. A change of insulator within one group's values was 0.63 eV off, against 1.03 eV for predicting no change, but among the metal oxides alone it was hardly better than predicting no change. Barriers for electrons failed the same check (1.6 eV off, no better than no change), and oxynitrides, the interface's own dipole and the other properties are unchecked.", "properties": {"barrier for holes": {"bar": "missed, with an error in a change of 0.63 eV, where 0.5 was allowed and predicting no change gives 1.03", "least_change_taken_as_resolved": "0.65 eV"}}, "failed": {"barrier for electrons": "an error in a change of 1.63 eV, against a bar of 0.50 and 1.60 for predicting no change"}}, "known_limit": "Against 12 measured cases on GaN and SiC, ten of this method's conduction edges were within about 0.8 eV, as often high as low. MgO's was about 3 eV too low, and that of an oxide of Al and Ti 1.5 eV too high. So a change in the barrier for electrons between insulators was no better than predicting none. Where our DFT code holds a lanthanide's 4f shell in the core, it uses pslibrary's PAW files with an added f projector. That projector was set by agreement with VASP, so a repeat in VASP isn't wholly independent.", "caveats": ["The learned potential treated Tm as Lu. DFT has Tm with its 4f shell in the core, so the edges leave out any 4f levels.", "By our own rule, a cell is partly crystallised if its cations' strongest Bragg peak is over half a perfect crystal's. Glassy ones have 0.15 to 0.4 of it, and some lie between.", "The hybrid's gaps of these glasses can miss those of real films by about 2 eV either way. Silica's is 9.9 eV against a measured 8.9 (Afanas'ev and Stesmans, 2000), and MgO's barriers on GaN are 2.3 eV for holes and 0.1 for electrons, against a measured 1.2 and 2.8 (Supardan and colleagues, 2019)."], "quench_ps": 13.8, "partly_crystallised": false, "strongest_bragg_peak_of_the_cations": 0.345, "barriers_ev": {"electrons": 0.058, "holes": 2.525}, "r2scan_gap_at_one_k_point_ev": 2.619, "largest_force_left_ev_angstrom": 0.208, "structure_from_learned_potential": {"lattice_angstrom": [[9.228, 5.328, 0.0], [-9.228, 5.328, 0.0], [0.0, 0.0, 44.16]], "sites_fractional": [["Si", 0.0057, 0.5038, 0.6192], ["Si", 0.1682, 0.8345, 0.6208], ["Si", 0.9986, 0.9984, 0.6216], ["Si", 0.1689, 0.3339, 0.6208], ["Si", 0.3385, 0.6674, 0.6191], ["Si", 0.3332, 0.1651, 0.6221], ["Si", 0.4966, 0.4942, 0.6211], ["Si", 0.6678, 0.8336, 0.6214], ["Si", 0.4983, 0.9985, 0.6209], ["Si", 0.6657, 0.332, 0.6211], ["Si", 0.8312, 0.663, 0.6198], ["Si", 0.8335, 0.1698, 0.6206], ["C", 0.1711, 0.6703, 0.6059], ["C", 0.3328, 0.0004, 0.6066], ["C", 0.1661, 0.1651, 0.6076], ["C", 0.3336, 0.4978, 0.6059], ["C", 0.5028, 0.8351, 0.6062], ["C", 0.4984, 0.3304, 0.6067], ["C", 0.664, 0.6634, 0.6068], ["C", 0.8347, 0.0018, 0.6072], ["C", 0.6656, 0.1653, 0.6067], ["C", 0.8347, 0.4985, 0.6061], ["C", 0.9996, 0.8328, 0.6069], ["C", 0.0025, 0.3343, 0.6062], ["Si", 0.1675, 0.6677, 0.5634], ["Si", 0.3332, 0.0003, 0.5638], ["Si", 0.1665, 0.1663, 0.5641], ["Si", 0.3334, 0.4993, 0.5634], ["Si", 0.5007, 0.8339, 0.5636], ["Si", 0.4995, 0.3327, 0.5639], ["Si", 0.6657, 0.6658, 0.5639], ["Si", 0.8336, 0.0003, 0.564], ["Si", 0.6663, 0.1663, 0.5639], ["Si", 0.8333, 0.4996, 0.5635], ["Si", 0.0, 0.8336, 0.5638], ["Si", 0.0005, 0.3333, 0.5635], ["C", 0.1667, 0.5, 0.5494], ["C", 0.3333, 0.8333, 0.5494], ["C", 0.1667, 1.0, 0.5494], ["C", 0.3333, 0.3333, 0.5494], ["C", 0.5, 0.6667, 0.5494], ["C", 0.5, 0.1667, 0.5494], ["C", 0.6667, 0.5, 0.5494], ["C", 0.8333, 0.8333, 0.5494], ["C", 0.6667, 1.0, 0.5494], ["C", 0.8333, 0.3333, 0.5494], ["C", 0.0, 0.6667, 0.5494], ["C", 0.0, 0.1667, 0.5494], ["Si", 0.1667, 0.5, 0.5065], ["Si", 0.3333, 0.8333, 0.5065], ["Si", 0.1667, 1.0, 0.5065], ["Si", 0.3333, 0.3333, 0.5065], ["Si", 0.5, 0.6667, 0.5065], ["Si", 0.5, 0.1667, 0.5065], ["Si", 0.6667, 0.5, 0.5065], ["Si", 0.8333, 0.8333, 0.5065], ["Si", 0.6667, 1.0, 0.5065], ["Si", 0.8333, 0.3333, 0.5065], ["Si", 0.0, 0.6667, 0.5065], ["Si", 0.0, 0.1667, 0.5065], ["C", 0.1667, 0.6667, 0.4922], ["C", 0.3333, 0.0, 0.4922], ["C", 0.1667, 0.1667, 0.4922], ["C", 0.3333, 0.5, 0.4922], ["C", 0.5, 0.8333, 0.4922], ["C", 0.5, 0.3333, 0.4922], ["C", 0.6667, 0.6667, 0.4922], ["C", 0.8333, 0.0, 0.4922], ["C", 0.6667, 0.1667, 0.4922], ["C", 0.8333, 0.5, 0.4922], ["C", 0.0, 0.8333, 0.4922], ["C", 0.0, 0.3333, 0.4922], ["Si", 0.1667, 0.6667, 0.4495], ["Si", 0.3333, 0.0, 0.4495], ["Si", 0.1667, 0.1667, 0.4495], ["Si", 0.3333, 0.5, 0.4495], ["Si", 0.5, 0.8333, 0.4495], ["Si", 0.5, 0.3333, 0.4495], ["Si", 0.6667, 0.6667, 0.4495], ["Si", 0.8333, 0.0, 0.4495], ["Si", 0.6667, 0.1667, 0.4495], ["Si", 0.8333, 0.5, 0.4495], ["Si", 0.0, 0.8333, 0.4495], ["Si", 0.0, 0.3333, 0.4495], ["C", 1.0, 0.5, 0.4354], ["C", 0.1667, 0.8333, 0.4354], ["C", 0.0, 0.0, 0.4354], ["C", 0.1667, 0.3333, 0.4354], ["C", 0.3333, 0.6667, 0.4354], ["C", 0.3333, 0.1667, 0.4354], ["C", 0.5, 0.5, 0.4354], ["C", 0.6667, 0.8333, 0.4354], ["C", 0.5, 1.0, 0.4354], ["C", 0.6667, 0.3333, 0.4354], ["C", 0.8333, 0.6667, 0.4354], ["C", 0.8333, 0.1667, 0.4354], ["Si", 1.0, 0.5, 0.3925], ["Si", 0.1667, 0.8333, 0.3925], ["Si", 0.0, 0.0, 0.3925], ["Si", 0.1667, 0.3333, 0.3925], ["Si", 0.3333, 0.6667, 0.3925], ["Si", 0.3333, 0.1667, 0.3925], ["Si", 0.5, 0.5, 0.3925], ["Si", 0.6667, 0.8333, 0.3925], ["Si", 0.5, 1.0, 0.3925], ["Si", 0.6667, 0.3333, 0.3925], ["Si", 0.8333, 0.6667, 0.3925], ["Si", 0.8333, 0.1667, 0.3925], ["C", 0.1667, 0.6667, 0.3782], ["C", 0.3333, 0.0, 0.3782], ["C", 0.1667, 0.1667, 0.3782], ["C", 0.3333, 0.5, 0.3782], ["C", 0.5, 0.8333, 0.3782], ["C", 0.5, 0.3333, 0.3782], ["C", 0.6667, 0.6667, 0.3782], ["C", 0.8333, 0.0, 0.3782], ["C", 0.6667, 0.1667, 0.3782], ["C", 0.8333, 0.5, 0.3782], ["C", 0.0, 0.8333, 0.3782], ["C", 0.0, 0.3333, 0.3782], ["H", 0.1667, 0.6667, 0.354], ["H", 0.3333, 0.0, 0.354], ["H", 0.1667, 0.1667, 0.354], ["H", 0.3333, 0.5, 0.354], ["H", 0.5, 0.8333, 0.354], ["H", 0.5, 0.3333, 0.354], ["H", 0.6667, 0.6667, 0.354], ["H", 0.8333, 0.0, 0.354], ["H", 0.6667, 0.1667, 0.354], ["H", 0.8333, 0.5, 0.354], ["H", 0.0, 0.8333, 0.354], ["H", 0.0, 0.3333, 0.354], ["Si", 0.9972, 0.5027, 0.0004], ["Si", 0.1649, 0.836, 0.0007], ["Si", 0.0009, 0.0055, 0.9985], ["Si", 0.1681, 0.3349, 0.9995], ["Si", 0.3321, 0.6723, 0.0004], ["Si", 0.3296, 0.1678, 0.999], ["Si", 0.5011, 0.5139, 0.9996], ["Si", 0.6682, 0.8402, 0.9993], ["Si", 0.5011, 0.0076, 0.9994], ["Si", 0.6634, 0.3387, 0.0001], ["Si", 0.8339, 0.6704, 0.9985], ["Si", 0.8331, 0.172, 0.9993], ["C", 0.1648, 0.6694, 0.0145], ["C", 0.3332, 0.0041, 0.0139], ["C", 0.1669, 0.1693, 0.0141], ["C", 0.3319, 0.5047, 0.0141], ["C", 0.5003, 0.8393, 0.0137], ["C", 0.496, 0.3391, 0.0127], ["C", 0.6693, 0.6737, 0.0138], ["C", 0.8343, 0.0055, 0.0133], ["C", 0.6665, 0.1724, 0.014], ["C", 0.8309, 0.5027, 0.0142], ["C", 0.9988, 0.8373, 0.0135], ["C", 0.0012, 0.3365, 0.0136], ["Si", 0.1663, 0.667, 0.0571], ["Si", 0.3334, 0.0009, 0.0568], ["Si", 0.1668, 0.1669, 0.0568], ["Si", 0.333, 0.5006, 0.0569], ["Si", 0.5002, 0.8346, 0.0567], ["Si", 0.499, 0.3343, 0.0564], ["Si", 0.6674, 0.668, 0.0567], ["Si", 0.8336, 0.0009, 0.0564], ["Si", 0.6667, 0.1676, 0.0568], ["Si", 0.8328, 0.5004, 0.0569], ["Si", 0.9994, 0.834, 0.0565], ["Si", 0.0002, 0.3336, 0.0567], ["C", 0.1667, 0.5, 0.0711], ["C", 0.3333, 0.8333, 0.0711], ["C", 0.1667, 1.0, 0.0711], ["C", 0.3333, 0.3333, 0.0711], ["C", 0.5, 0.6667, 0.0711], ["C", 0.5, 0.1667, 0.0711], ["C", 0.6667, 0.5, 0.0711], ["C", 0.8333, 0.8333, 0.0711], ["C", 0.6667, 1.0, 0.0711], ["C", 0.8333, 0.3333, 0.0711], ["C", 0.0, 0.6667, 0.0711], ["C", 0.0, 0.1667, 0.0711], ["Si", 0.1667, 0.5, 0.114], ["Si", 0.3333, 0.8333, 0.114], ["Si", 0.1667, 1.0, 0.114], ["Si", 0.3333, 0.3333, 0.114], ["Si", 0.5, 0.6667, 0.114], ["Si", 0.5, 0.1667, 0.114], ["Si", 0.6667, 0.5, 0.114], ["Si", 0.8333, 0.8333, 0.114], ["Si", 0.6667, 1.0, 0.114], ["Si", 0.8333, 0.3333, 0.114], ["Si", 0.0, 0.6667, 0.114], ["Si", 0.0, 0.1667, 0.114], ["C", 0.1667, 0.6667, 0.1283], ["C", 0.3333, 0.0, 0.1283], ["C", 0.1667, 0.1667, 0.1283], ["C", 0.3333, 0.5, 0.1283], ["C", 0.5, 0.8333, 0.1283], ["C", 0.5, 0.3333, 0.1283], ["C", 0.6667, 0.6667, 0.1283], ["C", 0.8333, 0.0, 0.1283], ["C", 0.6667, 0.1667, 0.1283], ["C", 0.8333, 0.5, 0.1283], ["C", 0.0, 0.8333, 0.1283], ["C", 0.0, 0.3333, 0.1283], ["Si", 0.1667, 0.6667, 0.1711], ["Si", 0.3333, 0.0, 0.1711], ["Si", 0.1667, 0.1667, 0.1711], ["Si", 0.3333, 0.5, 0.1711], ["Si", 0.5, 0.8333, 0.1711], ["Si", 0.5, 0.3333, 0.1711], ["Si", 0.6667, 0.6667, 0.1711], ["Si", 0.8333, 0.0, 0.1711], ["Si", 0.6667, 0.1667, 0.1711], ["Si", 0.8333, 0.5, 0.1711], ["Si", 0.0, 0.8333, 0.1711], ["Si", 0.0, 0.3333, 0.1711], ["C", 1.0, 0.5, 0.1852], ["C", 0.1667, 0.8333, 0.1852], ["C", 0.0, 0.0, 0.1852], ["C", 0.1667, 0.3333, 0.1852], ["C", 0.3333, 0.6667, 0.1852], ["C", 0.3333, 0.1667, 0.1852], ["C", 0.5, 0.5, 0.1852], ["C", 0.6667, 0.8333, 0.1852], ["C", 0.5, 1.0, 0.1852], ["C", 0.6667, 0.3333, 0.1852], ["C", 0.8333, 0.6667, 0.1852], ["C", 0.8333, 0.1667, 0.1852], ["Si", 1.0, 0.5, 0.2281], ["Si", 0.1667, 0.8333, 0.2281], ["Si", 0.0, 0.0, 0.2281], ["Si", 0.1667, 0.3333, 0.2281], ["Si", 0.3333, 0.6667, 0.2281], ["Si", 0.3333, 0.1667, 0.2281], ["Si", 0.5, 0.5, 0.2281], ["Si", 0.6667, 0.8333, 0.2281], ["Si", 0.5, 1.0, 0.2281], ["Si", 0.6667, 0.3333, 0.2281], ["Si", 0.8333, 0.6667, 0.2281], ["Si", 0.8333, 0.1667, 0.2281], ["C", 0.1667, 0.6667, 0.2423], ["C", 0.3333, 0.0, 0.2423], ["C", 0.1667, 0.1667, 0.2423], ["C", 0.3333, 0.5, 0.2423], ["C", 0.5, 0.8333, 0.2423], ["C", 0.5, 0.3333, 0.2423], ["C", 0.6667, 0.6667, 0.2423], ["C", 0.8333, 0.0, 0.2423], ["C", 0.6667, 0.1667, 0.2423], ["C", 0.8333, 0.5, 0.2423], ["C", 0.0, 0.8333, 0.2423], ["C", 0.0, 0.3333, 0.2423], ["H", 0.1667, 0.6667, 0.2666], ["H", 0.3333, 0.0, 0.2666], ["H", 0.1667, 0.1667, 0.2666], ["H", 0.3333, 0.5, 0.2666], ["H", 0.5, 0.8333, 0.2666], ["H", 0.5, 0.3333, 0.2666], ["H", 0.6667, 0.6667, 0.2666], ["H", 0.8333, 0.0, 0.2666], ["H", 0.6667, 0.1667, 0.2666], ["H", 0.8333, 0.5, 0.2666], ["H", 0.0, 0.8333, 0.2666], ["H", 0.0, 0.3333, 0.2666], ["O", 0.9141, 0.6045, 0.8307], ["Zr", 0.1968, 0.5413, 0.6869], ["O", 0.9401, 0.6084, 0.7697], ["O", 0.1712, 0.8392, 0.9636], ["O", 0.4812, 0.4778, 0.6586], ["O", 0.3586, 0.5533, 0.9113], ["O", 0.4895, 0.1584, 0.9099], ["Zr", 0.3784, 0.6035, 0.755], ["O", 0.4796, 0.9924, 0.6577], ["O", 0.8159, 0.3941, 0.9111], ["O", 0.1767, 0.1328, 0.7853], ["O", 0.0248, 0.1238, 0.844], ["O", 0.5009, 0.2274, 0.7865], ["O", 0.4043, 0.8605, 0.9126], ["Zr", 0.3521, 0.9634, 0.6926], ["O", 0.4342, 0.773, 0.8422], ["O", 0.9401, 0.0333, 0.8987], ["Zr", 0.1121, 0.1606, 0.9272], ["Zr", 0.6624, 0.1871, 0.8188], ["O", 0.1558, 0.1909, 0.7152], ["O", 0.1728, 0.3294, 0.9621], ["O", 0.1109, 0.9197, 0.8364], ["Tm", 0.9495, 0.7886, 0.8007], ["O", 0.9946, 0.9949, 0.6601], ["O", 0.0173, 0.3613, 0.7046], ["Tm", 0.289, 0.0447, 0.8089], ["O", 0.5421, 0.7681, 0.7844], ["O", 0.6862, 0.5785, 0.7801], ["O", 0.8135, 0.7941, 0.8395], ["O", 0.5036, 0.5365, 0.9624], ["O", 0.0633, 0.3075, 0.9063], ["O", 0.3251, 0.1616, 0.9604], ["O", 0.804, 0.7488, 0.7148], ["O", 0.3612, 0.4434, 0.7828], ["Zr", 0.523, 0.9417, 0.8747], ["Tm", 0.6749, 0.9352, 0.7499], ["O", 0.564, 0.4657, 0.7168], ["O", 0.1717, 0.8692, 0.779], ["Zr", 0.7619, 0.5632, 0.7381], ["O", 0.1794, 0.4611, 0.8357], ["Tm", 0.3724, 0.5736, 0.8646], ["O", 0.326, 0.4883, 0.7124], ["O", 0.4674, 0.0797, 0.8461], ["O", 0.6311, 0.3687, 0.8372], ["Zr", 0.7509, 0.5834, 0.8578], ["Zr", 0.0271, 0.1232, 0.7565], ["O", 0.5504, 0.5795, 0.8373], ["Zr", 0.9263, 0.5981, 0.9278], ["Zr", 0.9999, 0.919, 0.8733], ["O", 0.2633, 0.7275, 0.7111], ["Zr", 0.5033, 0.7385, 0.9319], ["O", 0.8838, 0.7091, 0.8913], ["O", 0.5028, 0.0254, 0.9619], ["O", 0.8339, 0.6633, 0.6568], ["O", 0.7026, 0.0987, 0.8954], ["Zr", 0.9793, 0.8077, 0.6863], ["O", 0.995, 0.5056, 0.9635], ["O", 0.537, 0.7445, 0.7272], ["Tm", 0.8424, 0.3883, 0.6861], ["O", 0.7379, 0.3548, 0.7307], ["O", 0.1649, 0.9872, 0.9052], ["O", 0.0247, 0.5136, 0.6562], ["O", 0.1662, 0.8406, 0.6586], ["Zr", 0.9892, 0.171, 0.6868], ["O", 0.0355, 0.282, 0.7816], ["O", 0.864, 0.3091, 0.8311], ["O", 0.3438, 0.6576, 0.6558], ["O", 0.3136, 0.2719, 0.9012], ["O", 0.6495, 0.3376, 0.9624], ["O", 0.3306, 0.1646, 0.6596], ["Tm", 0.4849, 0.3674, 0.9362], ["O", 0.1105, 0.6483, 0.9109], ["O", 0.332, 0.6734, 0.9631], ["O", 0.0129, 0.0234, 0.962], ["O", 0.5939, 0.4514, 0.8912], ["O", 0.5838, 0.7895, 0.8877], ["Zr", 0.6306, 0.8091, 0.8247], ["O", 0.6645, 0.1116, 0.7771], ["Zr", 0.1595, 0.275, 0.8169], ["Zr", 0.3103, 0.9692, 0.9332], ["O", 0.8244, 0.181, 0.9623], ["O", 0.6702, 0.8317, 0.6578], ["O", 0.8671, 0.9343, 0.7759], ["O", 0.6589, 0.8403, 0.9624], ["O", 0.2037, 0.6113, 0.7694], ["Zr", 0.1252, 0.7275, 0.745], ["O", 0.5161, 0.9978, 0.7246], ["O", 0.8399, 0.6632, 0.9619], ["O", 0.6875, 0.0164, 0.8373], ["O", 0.951, 0.6158, 0.7101], ["O", 0.1723, 0.3344, 0.6589], ["Zr", 0.5186, 0.4238, 0.8027], ["O", 0.8645, 0.0681, 0.7227], ["O", 0.4091, 0.1637, 0.7151], ["O", 0.67, 0.3349, 0.6574], ["Tm", 0.594, 0.6659, 0.6892], ["Zr", 0.3654, 0.3147, 0.6944], ["Zr", 0.6967, 0.2075, 0.9333], ["O", 0.3436, 0.2688, 0.834], ["Tm", 0.9103, 0.1957, 0.8727], ["O", 0.8455, 0.189, 0.6579], ["Zr", 0.5633, 0.1825, 0.7451], ["Tm", 0.156, 0.4978, 0.9335], ["O", 0.1505, 0.8984, 0.7158], ["Zr", 0.4561, 0.2567, 0.8724], ["Tm", 0.024, 0.4989, 0.8076]]}, "structure_after_r2scan": {"lattice_angstrom": [[9.228, 5.328, 0.0], [-9.228, 5.328, 0.0], [0.0, 0.0, 44.16]], "sites_fractional": [["Si", 0.0053, 0.5004, 0.6198], ["Si", 0.1654, 0.8314, 0.6214], ["Si", 0.9976, 0.9946, 0.6218], ["Si", 0.1675, 0.3304, 0.6209], ["Si", 0.3377, 0.6642, 0.6198], ["Si", 0.3335, 0.1624, 0.6216], ["Si", 0.4968, 0.4922, 0.6211], ["Si", 0.6666, 0.83, 0.6221], ["Si", 0.4968, 0.9951, 0.621], ["Si", 0.6651, 0.3295, 0.6213], ["Si", 0.8303, 0.6602, 0.6197], ["Si", 0.8327, 0.1656, 0.6213], ["C", 0.1704, 0.6678, 0.6067], ["C", 0.3313, 0.9968, 0.6067], ["C", 0.1656, 0.1623, 0.6077], ["C", 0.3329, 0.4954, 0.6062], ["C", 0.5018, 0.832, 0.6066], ["C", 0.4987, 0.3288, 0.6067], ["C", 0.6637, 0.6615, 0.607], ["C", 0.8335, 0.9984, 0.6076], ["C", 0.6651, 0.1625, 0.6073], ["C", 0.8346, 0.4961, 0.6065], ["C", 0.9984, 0.8299, 0.6069], ["C", 0.0009, 0.3311, 0.6066], ["Si", 0.1675, 0.6674, 0.5637], ["Si", 0.3328, 0.9994, 0.5638], ["Si", 0.1663, 0.1658, 0.5641], ["Si", 0.3332, 0.4989, 0.5635], ["Si", 0.5006, 0.8333, 0.5638], ["Si", 0.4997, 0.3325, 0.5639], ["Si", 0.6656, 0.6655, 0.564], ["Si", 0.8333, 0.9998, 0.5642], ["Si", 0.6663, 0.1657, 0.5641], ["Si", 0.8334, 0.499, 0.5637], ["Si", 0.9999, 0.8331, 0.5638], ["Si", 0.0001, 0.3327, 0.5637], ["C", 0.1667, 0.5, 0.5494], ["C", 0.3333, 0.8333, 0.5494], ["C", 0.1667, 1.0, 0.5494], ["C", 0.3333, 0.3333, 0.5494], ["C", 0.5, 0.6667, 0.5494], ["C", 0.5, 0.1667, 0.5494], ["C", 0.6667, 0.5, 0.5494], ["C", 0.8333, 0.8333, 0.5494], ["C", 0.6667, 1.0, 0.5494], ["C", 0.8333, 0.3333, 0.5494], ["C", 0.0, 0.6667, 0.5494], ["C", 0.0, 0.1667, 0.5494], ["Si", 0.1667, 0.5, 0.5065], ["Si", 0.3333, 0.8333, 0.5065], ["Si", 0.1667, 1.0, 0.5065], ["Si", 0.3333, 0.3333, 0.5065], ["Si", 0.5, 0.6667, 0.5065], ["Si", 0.5, 0.1667, 0.5065], ["Si", 0.6667, 0.5, 0.5065], ["Si", 0.8333, 0.8333, 0.5065], ["Si", 0.6667, 1.0, 0.5065], ["Si", 0.8333, 0.3333, 0.5065], ["Si", 0.0, 0.6667, 0.5065], ["Si", 0.0, 0.1667, 0.5065], ["C", 0.1667, 0.6667, 0.4922], ["C", 0.3333, 0.0, 0.4922], ["C", 0.1667, 0.1667, 0.4922], ["C", 0.3333, 0.5, 0.4922], ["C", 0.5, 0.8333, 0.4922], ["C", 0.5, 0.3333, 0.4922], ["C", 0.6667, 0.6667, 0.4922], ["C", 0.8333, 0.0, 0.4922], ["C", 0.6667, 0.1667, 0.4922], ["C", 0.8333, 0.5, 0.4922], ["C", 0.0, 0.8333, 0.4922], ["C", 0.0, 0.3333, 0.4922], ["Si", 0.1667, 0.6667, 0.4495], ["Si", 0.3333, 0.0, 0.4495], ["Si", 0.1667, 0.1667, 0.4495], ["Si", 0.3333, 0.5, 0.4495], ["Si", 0.5, 0.8333, 0.4495], ["Si", 0.5, 0.3333, 0.4495], ["Si", 0.6667, 0.6667, 0.4495], ["Si", 0.8333, 0.0, 0.4495], ["Si", 0.6667, 0.1667, 0.4495], ["Si", 0.8333, 0.5, 0.4495], ["Si", 0.0, 0.8333, 0.4495], ["Si", 0.0, 0.3333, 0.4495], ["C", 1.0, 0.5, 0.4354], ["C", 0.1667, 0.8333, 0.4354], ["C", 0.0, 0.0, 0.4354], ["C", 0.1667, 0.3333, 0.4354], ["C", 0.3333, 0.6667, 0.4354], ["C", 0.3333, 0.1667, 0.4354], ["C", 0.5, 0.5, 0.4354], ["C", 0.6667, 0.8333, 0.4354], ["C", 0.5, 1.0, 0.4354], ["C", 0.6667, 0.3333, 0.4354], ["C", 0.8333, 0.6667, 0.4354], ["C", 0.8333, 0.1667, 0.4354], ["Si", 1.0, 0.5, 0.3925], ["Si", 0.1667, 0.8333, 0.3925], ["Si", 0.0, 0.0, 0.3925], ["Si", 0.1667, 0.3333, 0.3925], ["Si", 0.3333, 0.6667, 0.3925], ["Si", 0.3333, 0.1667, 0.3925], ["Si", 0.5, 0.5, 0.3925], ["Si", 0.6667, 0.8333, 0.3925], ["Si", 0.5, 1.0, 0.3925], ["Si", 0.6667, 0.3333, 0.3925], ["Si", 0.8333, 0.6667, 0.3925], ["Si", 0.8333, 0.1667, 0.3925], ["C", 0.1667, 0.6667, 0.3782], ["C", 0.3333, 0.0, 0.3782], ["C", 0.1667, 0.1667, 0.3782], ["C", 0.3333, 0.5, 0.3782], ["C", 0.5, 0.8333, 0.3782], ["C", 0.5, 0.3333, 0.3782], ["C", 0.6667, 0.6667, 0.3782], ["C", 0.8333, 0.0, 0.3782], ["C", 0.6667, 0.1667, 0.3782], ["C", 0.8333, 0.5, 0.3782], ["C", 0.0, 0.8333, 0.3782], ["C", 0.0, 0.3333, 0.3782], ["H", 0.1667, 0.6667, 0.354], ["H", 0.3333, 0.0, 0.354], ["H", 0.1667, 0.1667, 0.354], ["H", 0.3333, 0.5, 0.354], ["H", 0.5, 0.8333, 0.354], ["H", 0.5, 0.3333, 0.354], ["H", 0.6667, 0.6667, 0.354], ["H", 0.8333, 0.0, 0.354], ["H", 0.6667, 0.1667, 0.354], ["H", 0.8333, 0.5, 0.354], ["H", 0.0, 0.8333, 0.354], ["H", 0.0, 0.3333, 0.354], ["Si", 0.0028, 0.5042, 0.0008], ["Si", 0.1633, 0.8352, 0.0009], ["Si", 0.0011, 0.0047, 0.9989], ["Si", 0.1672, 0.3335, 0.9988], ["Si", 0.3359, 0.6705, 0.9997], ["Si", 0.3302, 0.1692, 0.9983], ["Si", 0.5046, 0.5127, 0.0006], ["Si", 0.6696, 0.8397, 0.0003], ["Si", 0.4944, 0.0004, 0.9995], ["Si", 0.6643, 0.3355, 0.9992], ["Si", 0.8337, 0.6693, 0.9999], ["Si", 0.8309, 0.1724, 0.998], ["C", 0.169, 0.6708, 0.0144], ["C", 0.3304, 0.0036, 0.0138], ["C", 0.167, 0.1693, 0.0138], ["C", 0.3324, 0.502, 0.0137], ["C", 0.5006, 0.8368, 0.0141], ["C", 0.4988, 0.338, 0.0125], ["C", 0.6706, 0.6735, 0.0149], ["C", 0.8355, 0.0074, 0.0129], ["C", 0.6636, 0.1685, 0.0131], ["C", 0.8326, 0.5006, 0.0137], ["C", 0.9983, 0.8368, 0.0141], ["C", 0.0006, 0.3351, 0.0131], ["Si", 0.1675, 0.6674, 0.0571], ["Si", 0.3325, 0.0008, 0.0568], ["Si", 0.1668, 0.167, 0.0567], ["Si", 0.3327, 0.5, 0.0567], ["Si", 0.4999, 0.8338, 0.0568], ["Si", 0.4994, 0.3338, 0.0564], ["Si", 0.6677, 0.668, 0.0572], ["Si", 0.8339, 0.0017, 0.0564], ["Si", 0.6662, 0.1668, 0.0564], ["Si", 0.8329, 0.4996, 0.0568], ["Si", 0.9994, 0.8341, 0.0569], ["Si", 0.0, 0.333, 0.0565], ["C", 0.1667, 0.5, 0.0711], ["C", 0.3333, 0.8333, 0.0711], ["C", 0.1667, 1.0, 0.0711], ["C", 0.3333, 0.3333, 0.0711], ["C", 0.5, 0.6667, 0.0711], ["C", 0.5, 0.1667, 0.0711], ["C", 0.6667, 0.5, 0.0711], ["C", 0.8333, 0.8333, 0.0711], ["C", 0.6667, 1.0, 0.0711], ["C", 0.8333, 0.3333, 0.0711], ["C", 0.0, 0.6667, 0.0711], ["C", 0.0, 0.1667, 0.0711], ["Si", 0.1667, 0.5, 0.114], ["Si", 0.3333, 0.8333, 0.114], ["Si", 0.1667, 1.0, 0.114], ["Si", 0.3333, 0.3333, 0.114], ["Si", 0.5, 0.6667, 0.114], ["Si", 0.5, 0.1667, 0.114], ["Si", 0.6667, 0.5, 0.114], ["Si", 0.8333, 0.8333, 0.114], ["Si", 0.6667, 1.0, 0.114], ["Si", 0.8333, 0.3333, 0.114], ["Si", 0.0, 0.6667, 0.114], ["Si", 0.0, 0.1667, 0.114], ["C", 0.1667, 0.6667, 0.1283], ["C", 0.3333, 0.0, 0.1283], ["C", 0.1667, 0.1667, 0.1283], ["C", 0.3333, 0.5, 0.1283], ["C", 0.5, 0.8333, 0.1283], ["C", 0.5, 0.3333, 0.1283], ["C", 0.6667, 0.6667, 0.1283], ["C", 0.8333, 0.0, 0.1283], ["C", 0.6667, 0.1667, 0.1283], ["C", 0.8333, 0.5, 0.1283], ["C", 0.0, 0.8333, 0.1283], ["C", 0.0, 0.3333, 0.1283], ["Si", 0.1667, 0.6667, 0.1711], ["Si", 0.3333, 0.0, 0.1711], ["Si", 0.1667, 0.1667, 0.1711], ["Si", 0.3333, 0.5, 0.1711], ["Si", 0.5, 0.8333, 0.1711], ["Si", 0.5, 0.3333, 0.1711], ["Si", 0.6667, 0.6667, 0.1711], ["Si", 0.8333, 0.0, 0.1711], ["Si", 0.6667, 0.1667, 0.1711], ["Si", 0.8333, 0.5, 0.1711], ["Si", 0.0, 0.8333, 0.1711], ["Si", 0.0, 0.3333, 0.1711], ["C", 1.0, 0.5, 0.1852], ["C", 0.1667, 0.8333, 0.1852], ["C", 0.0, 0.0, 0.1852], ["C", 0.1667, 0.3333, 0.1852], ["C", 0.3333, 0.6667, 0.1852], ["C", 0.3333, 0.1667, 0.1852], ["C", 0.5, 0.5, 0.1852], ["C", 0.6667, 0.8333, 0.1852], ["C", 0.5, 1.0, 0.1852], ["C", 0.6667, 0.3333, 0.1852], ["C", 0.8333, 0.6667, 0.1852], ["C", 0.8333, 0.1667, 0.1852], ["Si", 1.0, 0.5, 0.2281], ["Si", 0.1667, 0.8333, 0.2281], ["Si", 0.0, 0.0, 0.2281], ["Si", 0.1667, 0.3333, 0.2281], ["Si", 0.3333, 0.6667, 0.2281], ["Si", 0.3333, 0.1667, 0.2281], ["Si", 0.5, 0.5, 0.2281], ["Si", 0.6667, 0.8333, 0.2281], ["Si", 0.5, 1.0, 0.2281], ["Si", 0.6667, 0.3333, 0.2281], ["Si", 0.8333, 0.6667, 0.2281], ["Si", 0.8333, 0.1667, 0.2281], ["C", 0.1667, 0.6667, 0.2423], ["C", 0.3333, 0.0, 0.2423], ["C", 0.1667, 0.1667, 0.2423], ["C", 0.3333, 0.5, 0.2423], ["C", 0.5, 0.8333, 0.2423], ["C", 0.5, 0.3333, 0.2423], ["C", 0.6667, 0.6667, 0.2423], ["C", 0.8333, 0.0, 0.2423], ["C", 0.6667, 0.1667, 0.2423], ["C", 0.8333, 0.5, 0.2423], ["C", 0.0, 0.8333, 0.2423], ["C", 0.0, 0.3333, 0.2423], ["H", 0.1667, 0.6667, 0.2666], ["H", 0.3333, 0.0, 0.2666], ["H", 0.1667, 0.1667, 0.2666], ["H", 0.3333, 0.5, 0.2666], ["H", 0.5, 0.8333, 0.2666], ["H", 0.5, 0.3333, 0.2666], ["H", 0.6667, 0.6667, 0.2666], ["H", 0.8333, 0.0, 0.2666], ["H", 0.6667, 0.1667, 0.2666], ["H", 0.8333, 0.5, 0.2666], ["H", 0.0, 0.8333, 0.2666], ["H", 0.0, 0.3333, 0.2666], ["O", 0.9299, 0.5619, 0.8348], ["Zr", 0.1973, 0.5252, 0.6869], ["O", 0.9434, 0.5678, 0.7709], ["O", 0.1525, 0.8282, 0.9636], ["O", 0.4842, 0.4756, 0.6588], ["O", 0.3964, 0.5303, 0.9136], ["O", 0.4962, 0.1017, 0.9067], ["Zr", 0.3943, 0.5751, 0.7592], ["O", 0.4764, 0.9851, 0.658], ["O", 0.9008, 0.4411, 0.9124], ["O", 0.2147, 0.0903, 0.7823], ["O", 0.0257, 0.0779, 0.8403], ["O", 0.5152, 0.1848, 0.7887], ["O", 0.4418, 0.8367, 0.9132], ["Zr", 0.3443, 0.9538, 0.6914], ["O", 0.4171, 0.6678, 0.8528], ["O", 0.9696, 0.0469, 0.8979], ["Zr", 0.1317, 0.1451, 0.9281], ["Zr", 0.665, 0.1359, 0.8161], ["O", 0.1716, 0.1807, 0.7113], ["O", 0.1685, 0.3272, 0.9608], ["O", 0.1144, 0.8819, 0.8395], ["Tm", 0.9516, 0.7421, 0.8038], ["O", 0.9927, 0.9865, 0.6602], ["O", 0.0154, 0.3465, 0.7059], ["Tm", 0.2982, 0.9959, 0.8125], ["O", 0.5584, 0.7214, 0.7918], ["O", 0.6893, 0.5337, 0.7826], ["O", 0.8148, 0.7437, 0.8429], ["O", 0.5204, 0.5404, 0.9638], ["O", 0.1252, 0.3333, 0.898], ["O", 0.3256, 0.1752, 0.96], ["O", 0.7899, 0.7238, 0.7155], ["O", 0.367, 0.4037, 0.7869], ["Zr", 0.5749, 0.9562, 0.8803], ["Tm", 0.7198, 0.8955, 0.7578], ["O", 0.562, 0.4538, 0.7184], ["O", 0.1761, 0.8168, 0.7834], ["Zr", 0.7572, 0.5382, 0.7388], ["O", 0.1514, 0.3819, 0.8341], ["Tm", 0.3287, 0.4467, 0.8693], ["O", 0.3372, 0.486, 0.7128], ["O", 0.4748, 0.037, 0.8466], ["O", 0.6443, 0.3232, 0.8396], ["Zr", 0.7725, 0.541, 0.8628], ["Zr", 0.0707, 0.044, 0.7487], ["O", 0.5585, 0.511, 0.8457], ["Zr", 0.9746, 0.6462, 0.9334], ["Zr", 0.0014, 0.9035, 0.8732], ["O", 0.2442, 0.7148, 0.7083], ["Zr", 0.5338, 0.7254, 0.9317], ["O", 0.8949, 0.6959, 0.8947], ["O", 0.4726, 0.9952, 0.963], ["O", 0.8311, 0.6576, 0.6568], ["O", 0.7541, 0.1442, 0.8905], ["Zr", 0.9654, 0.7939, 0.6872], ["O", 0.0153, 0.5137, 0.9638], ["O", 0.545, 0.7337, 0.7336], ["Tm", 0.8405, 0.3729, 0.6858], ["O", 0.7284, 0.3287, 0.73], ["O", 0.1666, 0.9719, 0.9071], ["O", 0.0242, 0.5063, 0.6571], ["O", 0.1576, 0.8368, 0.6595], ["Zr", 0.9899, 0.1589, 0.688], ["O", 0.0409, 0.1906, 0.7735], ["O", 0.869, 0.268, 0.8237], ["O", 0.344, 0.6521, 0.6566], ["O", 0.3392, 0.263, 0.8976], ["O", 0.652, 0.3327, 0.961], ["O", 0.3348, 0.1585, 0.6591], ["Tm", 0.4875, 0.3711, 0.9358], ["O", 0.1703, 0.7027, 0.9159], ["O", 0.3432, 0.668, 0.9622], ["O", 0.0154, 0.0193, 0.9619], ["O", 0.6337, 0.3906, 0.8974], ["O", 0.6474, 0.8153, 0.8903], ["Zr", 0.6062, 0.7392, 0.8363], ["O", 0.6694, 0.0636, 0.7743], ["Zr", 0.161, 0.2197, 0.8088], ["Zr", 0.3126, 0.9147, 0.9308], ["O", 0.8213, 0.1902, 0.9606], ["O", 0.6673, 0.8234, 0.6585], ["O", 0.9039, 0.8697, 0.7724], ["O", 0.6707, 0.8429, 0.9635], ["O", 0.2129, 0.5791, 0.7681], ["Zr", 0.1228, 0.6991, 0.7452], ["O", 0.4894, 0.9646, 0.7227], ["O", 0.8406, 0.6627, 0.963], ["O", 0.6739, 0.9638, 0.837], ["O", 0.9436, 0.5997, 0.7111], ["O", 0.1698, 0.3295, 0.659], ["Zr", 0.5281, 0.3805, 0.8065], ["O", 0.8881, 0.0203, 0.7222], ["O", 0.4124, 0.1521, 0.7156], ["O", 0.6681, 0.3307, 0.6578], ["Tm", 0.5821, 0.6601, 0.691], ["Zr", 0.3777, 0.3077, 0.6932], ["Zr", 0.7402, 0.2579, 0.928], ["O", 0.3458, 0.2197, 0.8351], ["Tm", 0.9589, 0.2051, 0.8663], ["O", 0.8452, 0.1803, 0.659], ["Zr", 0.5619, 0.1449, 0.7445], ["Tm", 0.1731, 0.5004, 0.9319], ["O", 0.1266, 0.8885, 0.722], ["Zr", 0.4738, 0.2165, 0.8723], ["Tm", 0.032, 0.4713, 0.8067]]}, "definitions": "The barrier for holes is the channel's valence edge less the insulator's, and that for electrons is the insulator's conduction edge less the channel's. By our own rule, the glass's valence edge passes over one filled level for every 20 anions, which in oxides usually puts it 0.2 to 0.7 eV under the highest, and with nitrogen can put it further. Its conduction edge passes over up to as many empty levels that are spread over fewer than ten atoms.", "run_times": ["r²SCAN and HSE06 on the channel's crystal in our DFT code (8 atoms): 8 s on 16 vCPUs (Intel Xeon).", "melt, quench and vibrations of the glass with PET-MAD, 6 runs (97 atoms): 1,408 to 1,802 s each on 4 vCPUs (AMD EPYC).", "r²SCAN relaxation of the glass in our DFT code, 6 runs (97 atoms): 163 to 649 s each on 16 vCPUs (Intel Xeon).", "levels of the glass in our DFT code, once with HSE06 and twice with dielectric-dependent PBE0, 6 runs (97 atoms): 340 to 589 s each on 16 vCPUs (Intel Xeon).", "melt and quench of the insulator on the channel with PET-MAD, 10 runs (274 atoms): 843 to 2,779 s each on 16 vCPUs (AMD EPYC, Intel Xeon).", "r²SCAN relaxation of the stack in our DFT code, 10 runs (370 atoms): 366 to 692 s each on 16 vCPUs (Intel Xeon)."]}